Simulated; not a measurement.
{"title": "Infrared bands before and after a step. First ligand exchange, on β-Si₃N₄(0001) with 6.0 NH₂ and 6.0 NH per nm²: SiH₃(NiPr₂) binds at N–H and loses NiPr₂ as HNiPr₂", "sort": "first ligand exchange", "process": "Steps of this sort occur in a precursor's half-cycle of atomic layer deposition. These molecules and this surface are one of many combinations that were calculated for comparison, and need not be a working process.", "equation": "N–H* + SiH₃(NiPr₂) → N–SiH₃* + HNiPr₂", "notation": "A star marks what is bound to the surface. NiPr₂ is diisopropylamido.", "surface": "β-Si₃N₄(0001) with 6.0 NH₂ and 6.0 NH per nm²", "molecules": ["SiH₃(NiPr₂), (diisopropylamino)silane (DIPAS)", "HNiPr₂, diisopropylamine"], "series": [{"series": "on several surfaces: SiH₃(NiPr₂) binds at X–H and loses NiPr₂ as HNiPr₂", "what_changes": "the surface", "here": "β-Si₃N₄(0001) with 6.0 NH₂ and 6.0 NH per nm²"}, {"series": "on β-Si₃N₄(0001) with 6.0 NH₂ and 6.0 NH per nm²: SiH₃L binds at N–H and loses L as HL", "what_changes": "the ligand L", "here": "NiPr₂"}, {"series": "on β-Si₃N₄(0001) with 6.0 NH₂ and 6.0 NH per nm²: SiH₃(NiPr₂) binds at N–H and loses L as HL", "what_changes": "which ligand L reacts", "here": "NiPr₂"}], "method": {"structures": "The slab was cut from the bulk crystal, with five atomic planes. Its lowest layers are held at the bulk's places, and their cut bonds are capped with H. Its top was annealed with the learned potential PET-MAD-S 1.6, and r²SCAN+rVV10 then chose among several forms. The cell has r²SCAN+rVV10's own lattice constants. The crystal's own narrow channels run straight through the slab, to its held back. A learned potential (or in a few steps a rule) proposed the step's product, and r²SCAN+rVV10 in our DFT code relaxed it and the surface before the step. Lower forms may exist. The periodic cell is 13.16 by 13.16 Å at 120°, with about 10 Å of vacuum along z. For this record each method relaxed all but the 60 held atoms again, in that same cell, by our quasi-Newton optimiser on VASP's forces, to 0.015 eV/Å unless a doubt says otherwise.", "dft": "Plane-wave PAW DFT in VASP 6.6.1, with a cutoff of 520 eV, the Γ point alone, Gaussian smearing of 0.01 eV, a dipole correction, and no spin unless a note says so. A value is r²SCAN+rVV10's unless it names another method.", "vibrations": "Each method's force constants are from central differences of its forces, at ±0.03 Å, or ±0.015 Å for an H on C, N, O, F or another H. Only the atoms whose positions are listed move: the added and the reacting groups, some other groups whose bond to H the step stretches, shortens or turns, and some of the atoms that hold them. The others are held in place, and atoms that a translation of the slab relates share their constants.", "bands": "A band gathers nearby modes with one assignment, and gives their summed intensity and their mean wavenumber, weighted by the intensities of r²SCAN+rVV10's modes. Another method's modes, and those with every moving H replaced by D, are matched by overlap, and left out where that is poor. Modes under 300 cm⁻¹ aren't given, nor the slab's own, nor most that are dark because like groups move out of phase. A band's coupling is the kinetic energy that the held neighbours would have as free masses, as a share of its own. It's stated from 4%, where the band is less sure, and the band is left out from 8%, or from 30% for a ligand's own motion. Some that are given still lie among the slab's own phonons, and would mix with them.", "assignments": "Our code makes the assignments, by each bond's share of the potential energy and the bends' kinetic energies. Shares are rough for bends, and for bonds in a ring or a bridge, so a name with a share under half is unsure too. “On” lists a group's bonded neighbours, and a dash says nothing of a bond's order. Symmetric and antisymmetric compare a bridge's bonds to like atoms, and otherwise the like bonds of the atom that is named first. A skeletal bend changes the directions of the named atom's bonds to heavy atoms. Its share is scaled down above 1100 cm⁻¹, where such motion is mostly recoil. A group is called hydrogen-bonded if its H points towards a C, N, O or F within 2.2 Å, and weakly so within 2.6 Å. Those limits are 2.3 and 2.9 Å for a heavier chalcogen or halogen, and 1.8 and 2.05 Å for a hydride. A force constant is the Cartesian one between the bond's two atoms, along the bond, and not a valence one.", "intensities": "An intensity is the usual double-harmonic one, per mole of cells, for only the named directions of the field. The normal one is from the slope of the whole cell's dipole, so it includes the slab's screening, and is that for a field in the vacuum. That slope is found from the forces in fields of ±0.1 V/Å in PBEsol, and otherwise from the displacements. The in-plane one sums both directions, from PBEsol's Born charges by perturbation theory, with no dipole correction. These are rough on so few k-points, and what their sum misses zero by is taken off the slab's own heavy atoms. ", "anharmonicity": "“With anharmonicity” is an estimate for stretches of H, which takes each bond as a Morse oscillator whose exponent is from DFT's forces at ±0.06 Å, with one exponent for all of a carbon's H. It's rough for hydrogen-bonded groups."}, "known_errors": ["Against 27 measured bands of groups on oxides and nitrides, mostly as powders or films, r²SCAN+rVV10's wavenumbers (with anharmonicity for stretches of H, and otherwise harmonic) are a median 1.5% off, or 27 cm⁻¹, with 11 too high. 25 are within 6%, and the worst is 9% off. Of 24 differences of 20 cm⁻¹ or more between like bands, 19 have the right sign, and their median error is 60%. 2 more measured bands couldn't be matched with a calculated one. 1 hadn't finished, and couldn't turn the verdict. That missed our marks, which were a median of 2.5%, nine in ten within 6%, four signs in five, and differences to 50%.", "Intensities weren't checked on surfaces. In 21 measured bands of 8 small gases, r²SCAN+rVV10's are a median 18% off, and lie between 0.7 and 1.6 times the measured ones, which are themselves unsure by 10 to 20%.", "On 10 structures, letting one more shell of atoms move moved the bands above 1200 cm⁻¹ by a median of under 0.1% (at most 0.9%), and moved or split the lower ones by a median 0.7% (at most 7.4%). The former's intensities of over 10 km/mol changed by a median of under 1% (at most 87%).", "On 10 structures, a cutoff of 800 eV with finer grids (or on a metal a finer k-mesh and semicore shells) moved the bands above 1200 cm⁻¹ by a median 0.4% (at most 0.9%), and moved or split the lower ones by a median 0.2% (at most 2.1%). The former's intensities of over 10 km/mol changed by a median 3% (at most 25%).", "Wavenumbers are unscaled, and are for this one structure at rest, with its periodic images moving in phase. Overtones, Fermi resonances, line widths, temperature, other conformers and sites, and coupling to groups that are held are all left out."], "before_the_step": {"moving_atoms": "Si₂N₃H₅", "modes_given": "12 of 30", "bands": [{"assignment": "antisymmetric N–H stretch of weakly hydrogen-bonded NH₂ on Si", "at": "N134 N144", "modes": 2, "harmonic_per_cm": {"r²SCAN+rVV10": 3601, "rev-vdW-DF2": 3492, "PBEsol": 3509}, "with_anharmonicity_per_cm": 3442, "harmonic_with_D_per_cm": 2654, "bond_Å": {"r²SCAN+rVV10": 1.011, "rev-vdW-DF2": 1.021, "PBEsol": 1.023}, "force_constant_eV_per_Å2": 41.9, "hydrogen_bond": "2.24 Å from H to N"}, {"assignment": "symmetric N–H stretch of weakly hydrogen-bonded NH₂ on Si", "at": "N134 N144", "modes": 2, "harmonic_per_cm": {"r²SCAN+rVV10": 3499, "rev-vdW-DF2": 3392, "PBEsol": 3368}, "with_anharmonicity_per_cm": 3340, "harmonic_with_D_per_cm": 2529, "normal_intensity_km_per_mol": {"r²SCAN+rVV10": 0.0, "rev-vdW-DF2": 0.1, "PBEsol": 4.3}, "bond_Å": {"r²SCAN+rVV10": 1.011, "rev-vdW-DF2": 1.021, "PBEsol": 1.023}, "force_constant_eV_per_Å2": 41.9, "hydrogen_bond": "2.24 Å from H to N"}, {"assignment": "N–H stretch of weakly hydrogen-bonded NH on two Si", "at": "N101", "modes": 1, "harmonic_per_cm": {"r²SCAN+rVV10": 3394, "rev-vdW-DF2": 3260, "PBEsol": 3161}, "with_anharmonicity_per_cm": 3221, "harmonic_with_D_per_cm": 2479, "bond_Å": {"r²SCAN+rVV10": 1.021, "rev-vdW-DF2": 1.032, "PBEsol": 1.04}, "force_constant_eV_per_Å2": 38.1, "hydrogen_bond": "2.24 Å from H to N"}, {"assignment": "scissor of NH₂ on Si", "at": "N134 N144", "modes": 2, "harmonic_per_cm": {"r²SCAN+rVV10": 1529, "rev-vdW-DF2": 1480, "PBEsol": 1442}, "range_per_cm": [1524, 1531], "by_field_per_cm": {"normal": 1531, "in_plane": 1525}, "harmonic_with_D_per_cm": 1148}, {"assignment": "bend of NH on two Si", "at": "N101", "modes": 1, "harmonic_per_cm": {"r²SCAN+rVV10": 1214, "rev-vdW-DF2": 1189, "PBEsol": 1187}}, {"assignment": "rock of NH₂ on Si", "at": "N134 N144", "share_percent": 66, "mixed_with": "antisymmetric Si–N stretch of NH on two Si (20%)", "coupling_percent": 7, "modes": 2, "harmonic_per_cm": {"r²SCAN+rVV10": 887, "rev-vdW-DF2": 872, "PBEsol": 878}, "range_per_cm": [883, 890], "harmonic_with_D_per_cm": 717}, {"assignment": "Si–N stretch of NH₂ on Si", "at": "N134 N144", "modes": 2, "harmonic_per_cm": {"r²SCAN+rVV10": 837, "rev-vdW-DF2": 811, "PBEsol": 826}, "harmonic_with_D_per_cm": 796, "bond_Å": {"r²SCAN+rVV10": 1.728, "rev-vdW-DF2": 1.741, "PBEsol": 1.732}, "force_constant_eV_per_Å2": 20.2}], "strongest_left_out_for_their_coupling": ["symmetric Si–N stretch of NH on two Si", "bend of NH on two Si", "torsion of NH₂ on Si", "wag of NH₂ on Si", "antisymmetric Si–N stretch of NH on two Si", "skeletal bend at NH on two Si"]}, "after_the_step": {"moving_atoms": "Si₃N₃H₇", "modes_given": "18 of 39", "bands": [{"assignment": "antisymmetric N–H stretch of weakly hydrogen-bonded NH₂ on Si", "at": "N144", "modes": 1, "harmonic_per_cm": {"r²SCAN+rVV10": 3600, "rev-vdW-DF2": 3491, "PBEsol": 3508}, "with_anharmonicity_per_cm": 3441, "harmonic_with_D_per_cm": 2653, "bond_Å": {"r²SCAN+rVV10": 1.011, "rev-vdW-DF2": 1.021, "PBEsol": 1.023}, "force_constant_eV_per_Å2": 41.9, "hydrogen_bond": "2.26 Å from H to N"}, {"assignment": "symmetric N–H stretch of weakly hydrogen-bonded NH₂ on Si", "at": "N144", "modes": 1, "harmonic_per_cm": {"r²SCAN+rVV10": 3500, "rev-vdW-DF2": 3393, "PBEsol": 3370}, "with_anharmonicity_per_cm": 3341, "harmonic_with_D_per_cm": 2530, "normal_intensity_km_per_mol": {"r²SCAN+rVV10": 0.4, "rev-vdW-DF2": 0.1, "PBEsol": 0.3}, "bond_Å": {"r²SCAN+rVV10": 1.011, "rev-vdW-DF2": 1.021, "PBEsol": 1.023}, "force_constant_eV_per_Å2": 41.9, "hydrogen_bond": "2.26 Å from H to N"}, {"assignment": "N–H stretch of weakly hydrogen-bonded NH on two Si", "at": "N101", "modes": 1, "harmonic_per_cm": {"r²SCAN+rVV10": 3466, "rev-vdW-DF2": 3327, "PBEsol": 3271}, "with_anharmonicity_per_cm": 3302, "harmonic_with_D_per_cm": 2531, "bond_Å": {"r²SCAN+rVV10": 1.017, "rev-vdW-DF2": 1.028, "PBEsol": 1.034}, "force_constant_eV_per_Å2": 39.6, "hydrogen_bond": "2.41 Å from H to N"}, {"assignment": "N–H stretch of hydrogen-bonded NH on two Si", "at": "N134", "modes": 1, "harmonic_per_cm": {"r²SCAN+rVV10": 3401, "rev-vdW-DF2": 3272, "PBEsol": 3195}, "with_anharmonicity_per_cm": 3223, "harmonic_with_D_per_cm": 2486, "bond_Å": {"r²SCAN+rVV10": 1.019, "rev-vdW-DF2": 1.03, "PBEsol": 1.037}, "force_constant_eV_per_Å2": 38.4, "hydrogen_bond": "2.03 Å from H to N"}, {"assignment": "Si–H stretch of SiH₃ on N", "at": "Si160", "modes": 2, "harmonic_per_cm": {"r²SCAN+rVV10": 2189, "rev-vdW-DF2": 2120, "PBEsol": 2120}, "range_per_cm": [2178, 2206], "by_field_per_cm": {"normal": 2202, "in_plane": 2185}, "with_anharmonicity_per_cm": 2112, "harmonic_with_D_per_cm": 1575, "normal_intensity_km_per_mol": {"r²SCAN+rVV10": 62, "rev-vdW-DF2": 56, "PBEsol": 55}, "in_plane_intensity_km_per_mol": {"PBEsol": 210}, "bond_Å": {"r²SCAN+rVV10": 1.488, "rev-vdW-DF2": 1.499, "PBEsol": 1.503}, "force_constant_eV_per_Å2": 15.9}, {"assignment": "antisymmetric Si–H stretch of SiH₃ on N", "at": "Si160", "modes": 1, "harmonic_per_cm": {"r²SCAN+rVV10": 2156, "rev-vdW-DF2": 2091, "PBEsol": 2091}, "with_anharmonicity_per_cm": 2078, "harmonic_with_D_per_cm": 1553, "normal_intensity_km_per_mol": {"r²SCAN+rVV10": 0.5, "rev-vdW-DF2": 1.4, "PBEsol": 0.6}, "in_plane_intensity_km_per_mol": {"PBEsol": 210}, "bond_Å": {"r²SCAN+rVV10": 1.492, "rev-vdW-DF2": 1.503, "PBEsol": 1.506}, "force_constant_eV_per_Å2": 15.5}, {"assignment": "scissor of NH₂ on Si", "at": "N144", "modes": 1, "harmonic_per_cm": {"r²SCAN+rVV10": 1530, "rev-vdW-DF2": 1479, "PBEsol": 1443}, "harmonic_with_D_per_cm": 1148}, {"assignment": "bend of NH on two Si", "at": "N101 N134", "modes": 2, "harmonic_per_cm": {"r²SCAN+rVV10": 1194, "rev-vdW-DF2": 1167, "PBEsol": 1154}, "range_per_cm": [1183, 1203], "by_field_per_cm": {"normal": 1203, "in_plane": 1192}}, {"assignment": "umbrella of SiH₃ on N", "at": "Si160", "share_percent": 60, "mixed_with": "antisymmetric deformation of SiH₃ on N (24%)", "modes": 1, "harmonic_per_cm": {"r²SCAN+rVV10": 1001, "rev-vdW-DF2": 964, "PBEsol": 946}}, {"assignment": "antisymmetric Si–N stretch of NH on two Si", "at": "N134", "share_percent": 74, "modes": 1, "harmonic_per_cm": {"r²SCAN+rVV10": 967, "rev-vdW-DF2": 933, "PBEsol": 930}, "bond_Å": {"r²SCAN+rVV10": 1.713, "rev-vdW-DF2": 1.725, "PBEsol": 1.721}, "force_constant_eV_per_Å2": 21.6}, {"assignment": "antisymmetric deformation of SiH₃ on N", "at": "Si160", "modes": 2, "harmonic_per_cm": {"r²SCAN+rVV10": 954, "rev-vdW-DF2": 922, "PBEsol": 903}, "range_per_cm": [943, 971], "by_field_per_cm": {"normal": 970, "in_plane": 948}, "harmonic_with_D_per_cm": 687}, {"assignment": "rock of NH₂ on Si", "at": "N144", "modes": 1, "harmonic_per_cm": {"r²SCAN+rVV10": 882, "rev-vdW-DF2": 868, "PBEsol": 872}, "harmonic_with_D_per_cm": 716, "normal_intensity_km_per_mol": {"r²SCAN+rVV10": 0.6, "rev-vdW-DF2": 0.1, "PBEsol": 0.0}}, {"assignment": "Si–N stretch of NH₂ on Si", "at": "N144", "modes": 1, "harmonic_per_cm": {"r²SCAN+rVV10": 840, "rev-vdW-DF2": 814, "PBEsol": 830}, "harmonic_with_D_per_cm": 797, "bond_Å": {"r²SCAN+rVV10": 1.727, "rev-vdW-DF2": 1.74, "PBEsol": 1.731}, "force_constant_eV_per_Å2": 20.3}, {"assignment": "rock of SiH₃ on N", "at": "Si160", "share_percent": 79, "mixed_with": "bend of NH on two Si (18%)", "modes": 1, "harmonic_per_cm": {"r²SCAN+rVV10": 727, "rev-vdW-DF2": 710, "PBEsol": 711}, "harmonic_with_D_per_cm": 545, "normal_intensity_km_per_mol": {"r²SCAN+rVV10": 1.6, "rev-vdW-DF2": 0.5, "PBEsol": 0.0}}], "strongest_left_out_for_their_coupling": ["symmetric Si–N stretch of NH on two Si", "antisymmetric Si–N stretch of NH on two Si", "wag of NH₂ on Si", "torsion of NH₂ on Si", "bend of NH on two Si", "skeletal bend at NH on two Si"]}, "difference_spectrum": {"about": "r²SCAN+rVV10's harmonic spectrum of the moving groups alone, after the step less before, for a field along the normal, with Gaussian lines 20 cm⁻¹ wide at half height. These are its largest peaks above 1070 cm⁻¹ that come from the bands given, each as the km/mol of one line of the same height. A band that only shifts makes a loss beside a gain, though one of the two can be too low or too weak to be listed. Gases aren't included. Nor are any groups that were held, whose intensities can change by as much or more, as an adsorbate screens or turns them.", "peaks": [{"per_cm": 3601, "mostly": "antisymmetric N–H stretch of weakly hydrogen-bonded NH₂ on Si"}, {"per_cm": 3466, "mostly": "N–H stretch of weakly hydrogen-bonded NH on two Si"}, {"per_cm": 3403, "mostly": "N–H stretch of hydrogen-bonded NH on two Si"}, {"per_cm": 3383, "mostly": "N–H stretch of weakly hydrogen-bonded NH on two Si"}, {"per_cm": 2206, "gain": 53, "mostly": "Si–H stretch of SiH₃ on N"}, {"per_cm": 2179, "gain": 8.7, "mostly": "Si–H stretch of SiH₃ on N"}, {"per_cm": 1532, "mostly": "scissor of NH₂ on Si"}, {"per_cm": 1227, "mostly": "bend of NH on two Si"}, {"per_cm": 1203, "mostly": "bend of NH on two Si"}], "held_groups": "By PBEsol's forces in fields of ±0.1 V/Å, and with each bond as a local mode, the held bonds' stretches' summed normal intensity goes from 222 to 206 km/mol for 22 N–H."}, "run_times": ["r²SCAN+rVV10 relaxation in VASP, after a rough warm-up in PBEsol, 2 runs (159 to 162 atoms): 578 to 837 s each on 32 vCPUs (AMD EPYC).", "r²SCAN+rVV10 force constants and dipole derivatives by finite differences in VASP, after a rough warm-up in PBEsol, 10 runs (159 to 162 atoms): 1,017 to 7,599 s each on 32 vCPUs (AMD EPYC).", "rev-vdW-DF2 relaxation in VASP, after a rough warm-up in PBEsol, 2 runs (159 to 162 atoms): 1,133 to 1,622 s each on 16 vCPUs (Intel Xeon).", "rev-vdW-DF2 force constants and dipole derivatives by finite differences in VASP, after a rough warm-up in PBEsol, 9 runs (159 to 162 atoms): 802 to 3,946 s each on 16 vCPUs (AMD EPYC, Intel Xeon).", "PBEsol relaxation in VASP, after a rough warm-up in PBEsol, 2 runs (159 to 162 atoms): 748 to 1,188 s each on 16 vCPUs (AMD EPYC).", "PBEsol force constants and dipole derivatives by finite differences in VASP, after a rough warm-up in PBEsol, 9 runs (159 to 162 atoms): 519 to 2,243 s each on 16 vCPUs (AMD EPYC).", "PBEsol Born charges by perturbation theory in VASP, after a rough warm-up in PBEsol, 2 runs (159 to 162 atoms): 3,531 to 4,001 s each on 16 vCPUs (AMD EPYC).", "PBEsol forces in two fields along the normal in VASP, after a rough warm-up in PBEsol, 2 runs (159 to 162 atoms): 367 to 559 s each on 16 vCPUs (AMD EPYC)."]}